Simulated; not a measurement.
{"formula": "Sc2Au4Zn3", "space_group": "C2/m", "property": "plasma frequency and Fermi velocity", "method": {"name": "r²SCAN", "program": "The DFT code and BoltzTraP2 26.3.1", "known_error": "In our tests on 28 metals, its plasma frequencies missed the measured ones by 13% in the median and were mostly too high, most of all in the magnets Fe and FeSn, at 1.7 and 2.6 times the measured."}, "notes": ["BoltzTraP2 interpolated the bands from 2647 irreducible k-points. The sums over the Fermi surface are at 300 K, without spin–orbit coupling. The plasma frequency is Drude's, unscreened. All electrons are taken to have one mean free path λ, which isn't calculated. Correlations that make electrons heavier are left out."], "values": {"plasma_frequency_eV": 4.46, "rms_fermi_velocity_1e5_m_per_s": 5.44, "resistivity_times_mean_free_path_1e-16_ohm_m2": 14.5, "lowest_plasma_frequency_eV": 4.03, "highest_plasma_frequency_eV": 5.15, "resistivity_times_mean_free_path_along_best_axis_1e-16_ohm_m2": 11.0, "resistivity_times_mean_free_path_along_worst_axis_1e-16_ohm_m2": 17.3}, "structure": {"cell": {"a": 8.066, "b": 4.6, "c": 8.549, "beta": 97.67}, "sites": [["Sc", "4i", 0.3707, 0, 0.232], ["Au", "4i", 0.0526, 0, 0.3362], ["Au", "4i", 0.3124, 0, 0.903], ["Zn", "2a", 0, 0, 0], ["Zn", "4i", 0.2696, 0, 0.5875]], "relaxed_in": "r²SCAN", "starting_structure": "a calculated one from the Alexandria database"}, "ground_state": {"method": "r²SCAN", "program": "dft", "energy_above_hull_meV_per_atom": 53, "magnetic_order": "none"}, "notes_on_the_results": {"notes": ["The plasma frequency is 5.15 eV at 9° from the normal to the ab plane, 4.14 at 9° from a and 4.03 along b, with a root mean square of 4.46. On their own k-mesh, these sums have 0.45 states per eV and atom at the Fermi level.", "The resistivity times λ is 11.0 × 10⁻¹⁶ Ω m² at 11° from the normal to the ab plane, 17.1 at 11° from a and 17.3 along b, with a harmonic mean of 14.5."]}, "run_times": {"this_property": ["r²SCAN single point with band energies, 8 runs (9 atoms, 300 k-points): from 13 s (bands at 141 k-points) to 31 s (bands at 1,323 k-points) on 16 vCPUs (AMD EPYC), summing to 3.0 min.", "BoltzTraP2, band interpolation and Boltzmann transport, 4 runs (9 atoms, 7 bands): from 6 s (141 irreducible k-points) to 49 s (2,647 irreducible k-points) on 4 vCPUs (Intel Xeon), summing to 82 s.", "Together these used 53 vCPU-minutes."]}}